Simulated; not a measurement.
{"formula": "Sr2Pd6P3", "space_group": "P-62m", "property": "optical response and colour of a metal", "method": {"name": "r²SCAN", "program": "dft", "known_error": "In our tests on 21 metals, its reflectance near 633 nm missed the measured one by 4 percentage points in the median, but by 19 to 28 in copper, TiN and AuAl₂, and in an earlier test by 38 in VN."}, "notes": ["The spectrum is that of independent particles, without local fields or spin–orbit coupling. The free electrons' damping isn't calculated, but taken as 0.1 eV. The transitions between bands are smeared by 0.1 eV, and their lifetimes, which would smooth peaks and dips, are left out.", "A reflectance is a flat surface's at normal incidence, and the colour is that of its mirror reflection in daylight. They and ε are means over polarisations. The film is free-standing and has that mean ε, and the sunlight is AM1.5G. The sphere is far smaller than the wavelength, and a value for a range is a mean over photon energy. The dip is the lowest clear local minimum from 390 to 750 nm, and its place is only rough.", "The lowest plasmon is taken as the first energy at which ε₁ rises through zero with an ε₂ under 2, or under 5 if that zero is sharp. The strongest peak of energy loss can lie far higher. Over 8 eV ε₁ often grazes zero, so the plasmon can be many eV wide, and another zero could have counted. Its energy hasn't been tested against measurement."], "values": {"unscreened_plasma_energy_of_free_electrons_eV": 2.76, "least_unscreened_plasma_energy_over_polarisations_eV": 2.5, "polarisation_of_plasmon_and_onset": "along c", "lowest_plasmon_eV": 13.74, "interband_onset_eV": null, "reflectance_percent": {"450 nm": 50, "550 nm": 51, "633 nm": 50, "650 nm": 51}, "permittivity_at_633_nm": {"ε1": 1.8, "ε2": 17}, "dip_in_reflectance": {"wavelength_nm": 480, "reflectance_percent": 48}, "interband_ε2": {"0.5 eV": 43, "0.75 eV": 34, "1 eV": 25, "1.25 eV": 26, "1.5 eV": 21, "2 eV": 17, "3 eV": 12, "5 eV": 4.6}, "colour_CIELAB": {"L*": 76, "a*": 0, "b*": 0, "C*": 0}, "sunlight_absorbed_by_an_opaque_piece_percent": 47, "daylight_through_a_10_nm_film_percent": 27, "width_of_hyperbolic_range_eV": 0.0, "absorption_of_a_small_sphere_in_water_um2_per_um3": {"400 to 700 nm": 17, "700 to 1350 nm": 5.5}, "mean_interband_ε2_from_800_to_2500_nm": 29}, "structure": {"cell": {"a": 7.333, "c": 4.289}, "sites": [["Sr", "2c", "1/3", "2/3", 0], ["Pd", "3f", 0.2123, 0, 0], ["Pd", "3g", 0.6986, 0, 0.5], ["P", "3g", 0.3592, 0, 0.5]], "relaxed_in": "r²SCAN", "starting_structure": "a calculated one from the Alexandria database"}, "ground_state": {"method": "r²SCAN", "program": "dft", "energy_above_hull_meV_per_atom": 49, "magnetic_order": "none"}, "notes_on_the_results": {"notes": ["The free electrons' plasma energy is 2.76 eV (2.5 across c and 3.2 along c). The plasmon is given for light polarised along c, where the crystal conducts best. That polarisation's ε₁ first rises through zero at 0.92 eV, but with an ε₂ of 15 that is too damped to count as a plasmon. The lowest zero that is sharp, or has little loss, is the plasmon at 13.74 eV.", "Up to 8 eV, the mean ε₂ of the transitions between bands has a local peak of 45 at 0.6 eV. For light polarised along c, the ε₂ of the transitions between bands is already over 1 at 0.3 eV, the lowest energy that is looked at, so no onset is given. A clear window, in which it stays under 1 just above the plasmon, is looked for only where the plasmon lies under 5 eV.", "At 633 nm, by axis, ε is −0.59 + 16i across c and 6.5 + 20i along c.", "Between 0.5 and 5 eV, a small sphere of it in water absorbs with its most prominent peak at 3.64 eV, where its cross-section for each volume is 68 μm² per μm³ and ε is −2.6 + 5.4i for the polarisation that absorbs most. The sphere's plasmon needs ε₁ near −3.5 and a small ε₂.", "From 1.36 eV to 1.99 eV, ε₁ is negative for one polarisation and positive for another, and that is the widest of several such stretches. But to count as hyperbolic it has to be larger in size than ε₂ in both, and no such range is 0.05 eV wide. Within that stretch it comes nearest at 1.84 eV, where ε is −2.4 + 18i across c and 8.5 + 20i along c."]}, "run_times": {"this_property": ["r²SCAN single point with independent-particle optics (11 atoms, 360 k-points, 172 bands, k·p interpolation between the k-points): 2.1 min on 4 vCPUs (AMD EPYC)."]}}